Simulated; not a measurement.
{"formula": "ZrW2O8", "space_group": "P2_13", "property": "an insulator's quasiparticle gap, as photoemission measures it", "method": {"name": "G₀W₀, starting from the crystal as relaxed in r²SCAN", "program": "dft", "settings": {"start": "HSE06"}, "as_run": ["G₀W₀ from HSE06, by the DFT code, on the structure that r²SCAN relaxed in the DFT code, with the screening's full dependence on frequency and without spin–orbit coupling or phonons."], "by_quantity": ["band gap, least direct gap: G₀W₀ from HSE06"], "in_general": "One step of many-body perturbation theory corrects a starting functional's band edges for screened exchange and correlation. Excitons, phonons and spin–orbit coupling, which usually lower absorption edges, are left out. Started from r²SCAN it averaged 0.1 eV above 24 simple solids' measured gaps, and started from HSE06 0.3, scattering by 0.2. From r²SCAN, shallow filled d levels left gaps too narrow, by 1.4 eV in CuCl and 0.5 in ZnO, probably partly because our basis is incomplete. The DFT code calculates the quasiparticle levels. Our own scripts extrapolate them in plane waves and k-points, interpolate the corrections onto the crystal's denser bands, and for heavy atoms may estimate spin–orbit coupling from its effect in r²SCAN."}, "notes": ["G₀W₀ from HSE06, by the DFT code, on the structure that r²SCAN relaxed in the DFT code, with the screening's full dependence on frequency and without spin–orbit coupling or phonons."], "values": {"band_gap_by_G₀W₀_from_HSE06_in_eV": 6.42, "least_direct_gap_by_G₀W₀_from_HSE06_in_eV": 6.5, "excess_of_the_least_direct_gap_over_the_band_gap_by_G₀W₀_from_HSE06_in_eV": 0.09}, "structure": {"cell": {"a": 9.21}, "sites": [["Zr", "4a", 0.2516, 0.2516, 0.2516], ["W", "4a", 0.5914, 0.5914, 0.5914], ["W", "4a", 0.8497, 0.8497, 0.8497], ["O", "4a", 0.484, 0.484, 0.484], ["O", "4a", 0.7409, 0.7409, 0.7409], ["O", "12b", 0.036, 0.8064, 0.8166], ["O", "12b", 0.0442, 0.3036, 0.188]], "relaxed_in": "r²SCAN", "starting_structure": "a measured one from the Crystallography Open Database"}, "notes_on_the_results": {"notes": ["Band gap by G₀W₀: 6.42 eV, indirect, from R to X. The least direct gap is 6.50 eV, at X.", "In HSE06, G₀W₀'s two edge states lie 5.20 eV apart. With bare exact exchange in place of HSE06's exchange and correlation they would lie 14.2 eV apart, so screening takes back 7.7 eV. The quasiparticles' weights Z are 0.78 at the top and 0.83 at the bottom.", "Convergence: 8 k-points, with the screening and the empty bands cut off at 100 eV, give an unconverged 6.21 eV. Extrapolating the mesh, from 4 and 8 points, changes that by 0.00 eV. Extrapolating the basis, by runs with harder PAW files and cutoffs of up to 260 eV on a coarser mesh, from r²SCAN, and by a remainder that is fitted to higher cutoffs in small cells, changes it by +0.21 eV. The numerical error is about ±0.07 eV, mostly from the basis.", "Spin–orbit coupling narrows r²SCAN's gap by 0.04 eV."], "on_the_method": {"caveats": ["The numerical error is about ±0.07 eV, mostly from the basis."], "uncertainty_of_the_calculation": {"band gap": "0.07 eV"}}}, "run_times": {"this_calculation": ["G₀W₀@HSE06 quasiparticle energies with their ground state (44 atoms, 4 k-points, 1,950 bands, 100 eV screening cutoff): 68 s on 16 vCPUs (AMD EPYC).", "G₀W₀@HSE06 quasiparticle energies with their ground state (44 atoms, 2×2×2 k-mesh, 1,950 bands, 100 eV screening cutoff): 2.4 min on 60 vCPUs (AMD EPYC).", "G₀W₀@r²SCAN quasiparticle energies with their ground state (44 atoms, 1 k-point, 1,950 bands, 100 eV screening cutoff): 51 s on 4 vCPUs (AMD EPYC).", "G₀W₀@r²SCAN quasiparticle energies with their ground state (44 atoms, 1 k-point, 2,140 bands, 105 eV screening cutoff): 24 s on 16 vCPUs (AMD EPYC).", "G₀W₀@r²SCAN quasiparticle energies with their ground state, 2 runs (44 atoms, 1 k-point): 56 s (3,991 bands, 165 eV screening cutoff) and 6.4 min (7,668 bands, 260 eV screening cutoff) on 60 vCPUs.", "r²SCAN+SOC single point with band energies (44 atoms, 3×3×3 k-mesh, with a search for the band edges over many further k-points): 52 s on 16 vCPUs (AMD EPYC).", "r²SCAN single point with band energies (44 atoms, 3×3×3 k-mesh, bands at 3 k-points): 9 s on 16 vCPUs (AMD EPYC).", "Together these used 10 vCPU-hours."]}}